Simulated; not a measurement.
{"formula": "KZnSbSe3", "space_group": "P2_1/m", "property": "orbital make-up of the electronic states", "method": {"name": "r²SCAN+rVV10, with Löwdin's projections of the states", "program": "our DFT code", "known_error": "In our tests on 61 crystals, our DFT code and VASP agreed within 0.05 eV on a centre and 1 point on a share nine times in ten, but another choice of orbitals often changes a share by 10 to 60% of itself, and typically moves a centre by 0.1 eV, or by 0.3 for an early metal's d and 0.7 for a metal's p."}, "notes": ["Our DFT code projects the states on free atoms' orbitals, made orthogonal by Löwdin's method, and our own script averages over energy, so counts and shares are approximate.", "A shell's centre is the mean energy of the middle 80% of its filled states, over all its element's atoms, and its marks are the means around their 10% and 90% points. Its count includes its share of the bonds, so a formally empty shell has one too.", "In our tests against measurement (in arXiv:1505.05245 and arXiv:2007.11150), r²SCAN put the d states of Zn and Cd 1.6 to 3.2 eV too high.", "Energies are from the valence-band top, and states are counted down to −17 eV. A shell may have gaps between its marks, so its centre is a mean and needn't be a level. Weight in a distant band can pull a mark far out, and the centre too.", "The shares of the highest filled and the lowest empty state are means over any states that are degenerate with them. Those within 0.3 eV can differ, since a flatter band nearby can outweigh that state.", "The rest of the states lies in shells that aren't named, such as most elements' outer s, or in no orbital, as between the atoms. Most metals' empty p shells aren't projected on, so their neighbours' counts and shares take in part of that weight.", "These states are calculated without spin–orbit coupling, which would split Sb 5p and Se 4p.", "The remaining notes are on the crystal's structure and ground state.", "The gap in r²SCAN+rVV10 is typically 20 to 30% too narrow, by our tests."], "values": {"filled_shells": {"K 3p": {"electrons_per_atom": 6.0, "centre_eV": -13.63, "lower_mark_eV": -13.8, "upper_mark_eV": -13.3}, "Zn 3d": {"electrons_per_atom": 10.0, "centre_eV": -6.48, "lower_mark_eV": -6.7, "upper_mark_eV": -6.2}, "Sb 5s": {"electrons_per_atom": 1.9, "centre_eV": -7.95, "lower_mark_eV": -12.3, "upper_mark_eV": -0.6}, "Sb 5p": {"electrons_per_atom": 2.4, "centre_eV": null, "lower_mark_eV": null, "upper_mark_eV": -1.9}, "Se 4p": {"electrons_per_atom": 4.9, "centre_eV": -2.16, "lower_mark_eV": -4.9, "upper_mark_eV": -0.6}}, "shares_within_0.3_eV_of_the_valence_band_top_percent": {"Se 4p": 77, "Sb 5s": 14, "Sb 5p": 4, "Zn 3d": 1, "the rest": 4}, "shares_within_0.3_eV_of_the_conduction_band_bottom_percent": {"Sb 5p": 56, "Se 4p": 20, "Sb 5s": 1, "the rest": 22}, "shares_of_the_highest_filled_state_percent": {"Se 4p": 80, "Sb 5s": 13, "Sb 5p": 2, "Zn 3d": 1, "the rest": 4}, "shares_of_the_lowest_empty_state_percent": {"Sb 5p": 55, "Se 4p": 16, "Sb 5s": 1, "the rest": 27}}, "structure": {"cell": {"a": 9.195, "b": 4.083, "c": 9.534, "beta": 102.94}, "sites": [["K", "2e", 0.1755, 0.25, 0.2266], ["Zn", "2e", 0.0878, 0.25, 0.6035], ["Sb", "2e", 0.6572, 0.25, 0.1356], ["Se", "2e", 0.1295, 0.25, 0.8675], ["Se", "2e", 0.5722, 0.25, 0.8559], ["Se", "2e", 0.8117, 0.25, 0.4909]], "relaxed_in": "r²SCAN+rVV10", "starting_structure": "a calculated one from the Alexandria database"}, "ground_state": {"method": "r²SCAN+rVV10", "program": "our DFT code", "energy_above_hull_meV_per_atom": 34, "magnetic_order": "none"}, "notes_on_the_results": {"notes": ["Part of Sb 5p lies far down, among the s bands, which pull its lower mark down to −10.8 eV, and can pull its centre too, which comes out at −3.96 eV, so neither is given as a value.", "The highest energy at which K 3p holds most of the states is −13.38 eV, with no empty range between that and the next filled states."]}, "run_times": {"this_property": ["Our DFT code, r²SCAN+rVV10 single point with density of states (12 atoms, 54 k-points, 588-point k-mesh for the density of states): 53 s on 16 vCPUs (Intel Xeon)."]}}